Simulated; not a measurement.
{"formula": "C4H12Cl9NW3", "space_group": "P-3m1", "property": "orbital make-up of the electronic states", "method": {"name": "r²SCAN+rVV10, with Löwdin's projections of the states", "program": "our DFT code", "known_error": "In our tests on 61 crystals, our DFT code and VASP agreed within 0.05 eV on a centre and 1 point on a share nine times in ten, but another choice of orbitals often changes a share by 10 to 60% of itself, and typically moves a centre by 0.1 eV, or by 0.3 for an early metal's d and 0.7 for a metal's p."}, "notes": ["Our DFT code projects the states on free atoms' orbitals, made orthogonal by Löwdin's method, and our own script averages over energy, so counts and shares are approximate.", "A shell's centre is the mean energy of the middle 80% of its filled states, over all its element's atoms, and its marks are the means around their 10% and 90% points. Its count includes its share of the bonds, so a formally empty shell has one too.", "Energies are from the valence-band top, and states are counted down to −12 eV. A shell may have gaps between its marks, so its centre is a mean and needn't be a level. Weight in a distant band can pull a mark far out, and the centre too.", "The shares of the highest filled and the lowest empty state are means over any states that are degenerate with them. Those within 0.3 eV can differ, since a flatter band nearby can outweigh that state.", "The rest of the states lies in shells that aren't named, such as most elements' outer s, or in no orbital, as between the atoms. Most metals' empty p shells aren't projected on, so their neighbours' counts and shares take in part of that weight.", "These states are calculated without spin–orbit coupling, which would split W 5d.", "The remaining notes are on the crystal's structure and ground state.", "Without a U, the gap in r²SCAN+rVV10 of a compound with moments on an open d shell can be several times too narrow.", "The magnetic orders were compared without spin–orbit coupling, which is strong on W, and can change which is lowest.", "r²SCAN+rVV10 can choose the wrong magnetic order, or give one to a crystal that really has none."], "caution": "Some of these results are doubtful; see the notes after them.", "values": {"filled_shells": {"N 2p": {"electrons_per_atom": 2.4, "centre_eV": -7.33, "lower_mark_eV": -8.7, "upper_mark_eV": -5.1}, "H 1s": {"electrons_per_atom": 0.6, "centre_eV": -6.4, "lower_mark_eV": -10.0, "upper_mark_eV": -5.1}, "W 5d": {"electrons_per_atom": 4.4, "centre_eV": -3.38, "lower_mark_eV": -6.4, "upper_mark_eV": -0.3}, "C 2p": {"electrons_per_atom": 3.1, "centre_eV": -6.32, "lower_mark_eV": -8.7, "upper_mark_eV": -5.0}, "Cl 3p": {"electrons_per_atom": 5.3, "centre_eV": -4.2, "lower_mark_eV": -6.5, "upper_mark_eV": -1.9}}, "shares_within_0.3_eV_of_the_valence_band_top_percent": {"W 5d": 78, "Cl 3p": 20, "the rest": 2}, "shares_within_0.3_eV_of_the_conduction_band_bottom_percent": {"W 5d": 75, "Cl 3p": 22, "the rest": 3}, "shares_of_the_highest_filled_state_percent": {"W 5d": 78, "Cl 3p": 20, "the rest": 2}, "shares_of_the_lowest_empty_state_percent": {"W 5d": 75, "Cl 3p": 21, "the rest": 3}}, "structure": {"cell": {"a": 10.676, "c": 8.427}, "sites": [["N", "2d", "1/3", "2/3", 0.286], ["H", "6i", 0.2776, 0.7224, 0.0672], ["H", "6i", 0.4087, 0.5913, 0.4743], ["H", "12j", 0.1267, 0.4798, 0.3013], ["W", "6i", 0.0916, 0.9084, 0.863], ["C", "2d", "1/3", "2/3", 0.1085], ["C", "6i", 0.4096, 0.5904, 0.3452], ["Cl", "6g", 0.3194, 0, 0], ["Cl", "6i", 0.1041, 0.8959, 0.321], ["Cl", "6i", 0.1992, 0.8008, 0.6958]], "relaxed_in": "r²SCAN+rVV10", "starting_structure": "a calculated one from the Materials Project"}, "ground_state": {"method": "r²SCAN+rVV10", "program": "our DFT code", "energy_above_hull_meV_per_atom": 74, "magnetic_order": "antiferromagnetic"}, "notes_on_the_results": {"notes": ["What a shell has below the lowest energy that is counted, as in the 2s bands of N, O and F, is left out, so its count can be short. That limit may run through a band here, so the marks and centres of H 1s may depend on it."]}, "run_times": {"this_property": ["Our DFT code, r²SCAN+rVV10 single point with density of states (58 atoms, 4×4×4 k-mesh, 252-point k-mesh for the density of states, spin-polarised): 6.8 min on 16 vCPUs (Intel Xeon)."]}}